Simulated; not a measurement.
{"formula": "C22H18N4O4", "space_group": "P-1", "property": "Bader charges", "method": {"name": "r²SCAN+rVV10, with Bader's analysis of the density", "program": "our DFT code", "known_error": "In our tests on over 100 crystals, our DFT code's and VASP's mean charges of an element differed by 0.01 e in the median, and by about 0.3 e at most, in perchlorates, where our DFT code's match a calculation with all the electrons."}, "notes": ["Sites are numbered by element in the order of the structure's list, and are given only where an element's atoms differ by 0.05 e or more.", "A Bader charge is not an oxidation state: in a salt it's usually smaller, and in an alloy it also counts how the atoms share the space.", "Our own script averages the atoms' charges, and gives any maximum of the density on a bond between two like atoms of a non-metal or metalloid to those atoms."], "caution": "The crystal's structure or ground state is in some doubt; see the notes after the results.", "structure": {"cell": {"a": 6.863, "b": 7.691, "c": 8.407, "alpha": 74.02, "beta": 86.19, "gamma": 88.19}, "sites": [["C", "2i", 0.0373, 0.0617, 0.3762], ["C", "2i", 0.0733, 0.1003, 0.5338], ["C", "2i", 0.2024, 0.549, 0.2561], ["C", "2i", 0.2526, 0.7298, 0.2248], ["C", "2i", 0.2706, 0.555, 0.9749], ["C", "2i", 0.2739, 0.4625, 0.8489], ["C", "2i", 0.3136, 0.8236, 0.0666], ["C", "2i", 0.3282, 0.7389, 0.9371], ["C", "2i", 0.3422, 0.5596, 0.6898], ["C", "2i", 0.3973, 0.8291, 0.775], ["C", "2i", 0.404, 0.7385, 0.6547], ["H", "2i", 0.1563, 0.4632, 0.3778], ["H", "2i", 0.145, 0.2256, 0.9887], ["H", "2i", 0.168, 0.3309, 0.1705], ["H", "2i", 0.1934, 0.2426, 0.7806], ["H", "2i", 0.2402, 0.7932, 0.3248], ["H", "2i", 0.3483, 0.9657, 0.0384], ["H", "2i", 0.3474, 0.4906, 0.5931], ["H", "2i", 0.44, 0.9692, 0.7475], ["H", "2i", 0.4616, 0.805, 0.5302], ["O", "2i", 0.0836, 0.134, 0.2262], ["O", "2i", 0.1604, 0.2206, 0.5732], ["N", "2i", 0.2104, 0.4692, 0.1346], ["N", "2i", 0.2201, 0.2871, 0.8813]], "relaxed_in": "r²SCAN+rVV10", "starting_structure": "a measured one from the Crystallography Open Database"}, "values": {"mean_charges_e": {"C": 0.29, "H": 0.23, "O": -1.27, "N": -1.35}, "charges_of_unlike_sites_e": {"C1": 0.84, "C2": 0.89, "C3": 0.51, "C4": 0.03, "C5": 0.45, "C6": 0.53, "C7": -0.02, "C8": 0.02, "C9": -0.03, "C10": 0.0, "C11": -0.03, "H1": 0.17, "H2": 0.47, "H3": 0.56, "H4": 0.51, "H5": 0.09, "H6": 0.09, "H7": 0.07, "H8": 0.06, "H9": 0.06, "N1": -1.38, "N2": -1.31}, "mean_basin_volumes_Å3": {"C": 9.5, "H": 4.9, "O": 17.5, "N": 14.1}}, "ground_state": {"method": "r²SCAN+rVV10", "program": "our DFT code", "energy_above_hull_meV_per_atom": 213, "magnetic_order": "none"}, "notes_on_the_results": {"notes": ["The remaining notes are on the crystal's structure and ground state.", "Its volume ends 6% smaller than in the measured structure from which it began. The calculation leaves out thermal and zero-point expansion.", "In our tests on crystals of molecules, so narrow a gap in r²SCAN+rVV10 was typically 25 to 40% narrower than HSE06's, which may itself be too narrow."]}, "run_times": {"this_property": ["Our DFT code, r²SCAN+rVV10 single point with Bader charges (48 atoms, 96 k-points): 31 s on 16 vCPUs (AMD EPYC)."]}}